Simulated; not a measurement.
{"formula": "RbKTe", "space_group": "Pnma", "property": "electric field gradients and quadrupole couplings", "method": {"name": "r²SCAN+rVV10", "program": "dft", "known_error": "In our tests on 74 crystals, 83 quadrupole couplings of various elements lay typically 10% from the measured ones, and within 25% four times in five, though small ones can be far off."}, "notes": ["The gradients are for atoms at rest. Vzz is the tensor's principal value of largest size. A coupling is the size of eQVzz/h, for the isotope's tabulated quadrupole moment Q (Stone, IAEA, INDC(NDS)-0833, 2021).", "Spin–orbit coupling is left out, which can move the gradients at and beside Te. In our tests it moved some heavy elements' by next to nothing, and Bi's in Bi₂Se₃ by over half.", "The remaining notes are on the crystal's structure and ground state.", "The gap in r²SCAN+rVV10 is typically 20 to 30% too narrow, by our tests.", "With spin–orbit coupling a gap in r²SCAN+rVV10 is usually too narrow, so it needn't be nearer the real one than the gap without."], "values": {"sites": {"Rb": {"Vzz_1e21_V_per_m2": 2.43, "asymmetry": 0.15, "isotope": "87Rb", "quadrupole_coupling_size_MHz": 7.85, "highest_NQR_line_MHz": 3.94}, "K": {"Vzz_1e21_V_per_m2": -0.89, "asymmetry": 0.63, "Vzz_axis": "at 26° to its shortest bond (to Te)", "isotope": "39K", "quadrupole_coupling_size_MHz": 1.3, "highest_NQR_line_MHz": 0.69}, "Te": {"Vzz_1e21_V_per_m2": 1.45, "asymmetry": 0.1}}}, "structure": {"cell": {"a": 8.906, "b": 5.451, "c": 10.41}, "sites": [["Rb", "4c", 0.0238, 0.25, 0.1837], ["K", "4c", 0.1506, 0.25, 0.5736], ["Te", "4c", 0.2607, 0.25, 0.889]], "relaxed_in": "r²SCAN+rVV10", "starting_structure": "a calculated one from the Alexandria database"}, "ground_state": {"method": "r²SCAN+rVV10", "program": "dft", "energy_above_hull_meV_per_atom": 0, "magnetic_order": "none"}, "run_times": {"this_property": ["r²SCAN+rVV10 single point with electric field gradients (12 atoms, 90 k-points): 26 s on 4 vCPUs (AMD EPYC)."]}}